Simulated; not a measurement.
{"formula": "Ag2AlBSe4", "space_group": "I-4", "property": "point defect", "of": {"defect": "Se vacancy"}, "method": {"name": "DD-RSH-CAM supercell at one k-point, with the atoms held where r²SCAN left them after a search in PBEsol, and corrected for its size", "program": "VASP 6.6.1, with our DFT code for the band gap and the permittivities, and pydefect 0.10.1 for the correction", "known_error": "Seven anion vacancies' levels were 0.2 eV from measured ones on average."}, "notes": ["Charges from +2 to −4 were calculated, in a supercell of 48 atoms whose images lie 10.6 Å apart. There, at one mean-value k-point, away from Γ, VASP relaxed 21 defect structures with PBEsol, and then, with r²SCAN, the best at each charge that the defect held. A relaxation stops, often at its first step in the second functional, once it is predicted to gain under 4 meV more in the first or 8 meV in the second, and that gain is counted. One that runs out of steps may have up to 50 meV left. The size correction (after Kumagai and Oba) uses a static permittivity of 8.7 to 9.8 by axis.", "The remaining notes are on the crystal's structure and ground state.", "r²SCAN puts Cu's and Ag's filled d levels too high, so such a compound's gap is typically 0.6 to 1.1 eV too narrow, and can close."], "caution": "Some of these results are doubtful; see the notes after them.", "structure": {"cell": {"a": 5.87, "c": 10.145}, "sites": [["Ag", "2a", 0, 0, 0], ["Ag", "2c", 0, 0.5, 0.25], ["Al", "2b", 0, 0, 0.5], ["B", "2d", 0, 0.5, 0.75], ["Se", "8g", 0.191, 0.2773, 0.635]], "relaxed_in": "r²SCAN", "starting_structure": "a calculated one from the Alexandria database"}, "values": {"host_band_gap_eV": 2.79, "stable_charges": [2, 0, -1, -2], "transition_levels": [{"charges": "+2/0", "above_valence_band_eV": 1.11, "below_conduction_band_eV": 1.68}, {"charges": "0/-1", "above_valence_band_eV": 2.05, "below_conduction_band_eV": 0.74}, {"charges": "-1/-2", "above_valence_band_eV": 2.67, "below_conduction_band_eV": 0.12}]}, "ground_state": {"method": "r²SCAN", "program": "our DFT code", "energy_above_hull_meV_per_atom": 37, "magnetic_order": "none"}, "notes_on_the_results": {"notes": ["VASP then ran DD-RSH-CAM on seven of the defect's structures and on the perfect cell, with the atoms held. Those are the states that were stable in r²SCAN or might become so, and the hybrid hasn't tested any other charge. The valence-band top is the perfect cell's highest level, moved by r²SCAN's step from its k-point to the true top, and the gap of 2.8 eV is DD-RSH-CAM's by our DFT code. DD-RSH-CAM's share of exact exchange falls from 100% at short range to 14% at long range, which is the inverse of the crystal's electronic permittivity, and is half way between at 0.4 Å.", "As the Fermi level rises through the gap, the defect's charge goes from +2 to 0, then −1, then −2. (+2/0) lies 1.11 eV above the valence-band top and 1.68 eV below the conduction-band bottom. It takes more than one electron at once (negative U), and there the charge +1 lies 0.65 eV higher. (0/−1) lies 2.05 eV above the valence-band top and 0.74 eV below the conduction-band bottom. (−1/−2) lies 2.67 eV above the valence-band top and 0.12 eV below the conduction-band bottom.", "Counting from the valence-band top, the study from r²SCAN's energies, in HSE06's gap of 2.4 eV, has (+2/0) at 0.67 eV; (0/−1) at 1.70 eV; (−1/−2) at 2.27 eV. That puts (+2/0) 1.69 eV, (0/−1) 0.66 eV and (−1/−2) 0.09 eV below HSE06's conduction-band bottom.", "At a charge of +2, one Al atom nearby moves 1.1 Å away from the site, and then has 3 Se at 2.35 Å and 1 Ag at 2.70 Å. At a charge of 0, one Ag atom nearby moves 2.3 Å, into the empty site, and then has 1 B at 2.32 Å, 1 Al at 2.62 Å and 1 Ag at 2.73 Å. At a charge of −1, with one unpaired electron and 54% of the atoms' spin on one B and one Ag, one Ag atom nearby moves 2.3 Å, into the empty site, and then has 1 B at 2.22 Å, 1 Al at 2.55 Å and 1 Ag at 2.68 Å. At a charge of −2, one Ag atom nearby moves 2.5 Å, into the empty site, and then has 1 B at 2.13 Å, 1 Al at 2.49 Å and 1 Ag at 2.64 Å.", "That near the conduction-band bottom, and at so high a charge, (−1/−2) may not lie in the gap at all, given the error of the correction for the cell's size.", "At a charge of 0, −1 and −2 it has in effect become Ag on Se's site beside a vacancy of Ag. No barrier to that change was calculated, so a plain vacancy may persist, with other levels. Only the nearest neighbours are listed, so longer bonds may be left out."]}, "run_times": {"this_property": ["Our DFT code, r²SCAN DFPT permittivity and Born charges with their ground state (8 atoms, 5×5×5 k-mesh, further k-points of its own for the field's response): 31 s on 16 vCPUs (AMD EPYC).", "Our DFT code, RPA@r²SCAN dielectric matrix at one q-point with its ground state (8 atoms, 4 k-points, 729 empty bands, 150 eV screening cutoff): 13 s on 16 vCPUs (AMD EPYC).", "Our DFT code, DD-RSH-CAM single point (8 atoms, 4×4×4 k-mesh): 37 s on 16 vCPUs (AMD EPYC).", "Our DFT code, DD-RSH-CAM's screened stand-in single point with band energies (8 atoms, 4×4×4 k-mesh, bands at 1 k-point): 51 s on 16 vCPUs (AMD EPYC).", "Our DFT code, r²SCAN single point (8 atoms, 4×4×4 k-mesh): 5 s on 4 vCPUs (AMD EPYC 9R45).", "Our DFT code, HSE06 single point with band energies (8 atoms, 4×4×4 k-mesh, bands at 1 k-point): 47 s on 16 vCPUs (AMD EPYC).", "Our DFT code, r²SCAN single point with band energies (8 atoms, 5×5×5 k-mesh, bands at 4 k-points): 10 s on 4 vCPUs (AMD EPYC).", "Our DFT code, r²SCAN DFPT Γ-point phonons, permittivity and Born charges with their ground state (8 atoms, 5×5×5 k-mesh, further k-points of its own for the field's response): 48 s on 16 vCPUs (AMD EPYC).", "pydefect, finite-size charge corrections, 29 runs: 2 to 3 s each on 4 vCPUs (AMD EPYC), summing to 80 s.", "Its runs, timed or not, include those on the perfect crystal, and the semilocal search for the defect's structures."]}}